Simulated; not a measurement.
{"solid": "Mo5Al22", "about": "A crystal that was tested as a rival to conductors in their atomic layer deposition. It may be unstable, or no solid at these temperatures. It was relaxed from a database's structure, with no shaking. No other forms were searched, so this needn't be the lowest or the usual one.", "method": "Plane-wave PAW DFT, with no Hubbard U or spin–orbit coupling. rev-vdW-DF2 made the structures, and the other functionals are single points on those. Each energy had a search for lower electronic states, and is extrapolated to no smearing. optB88-vdW is close kin to rev-vdW-DF2, so their agreement shows little, and RPBE has no dispersion, which leaves layered and molecular crystals strained or unbound. Every functional's thermal terms come from rev-vdW-DF2's harmonic phonons (by phonopy), at a fixed volume, with no electronic, magnetic or configurational entropy. Melting, sublimation and other changes of phase are ignored.", "lab_check": "Against 26 measured enthalpies of formation of silicides and aluminides, the mean absolute error was 0.032 eV an atom (5.9% of the mean size) in rev-vdW-DF2, 0.046 (8.6%) in r²SCAN+rVV10, 0.049 (9.1%) in optB88-vdW and 0.026 (4.8%) in RPBE. In rev-vdW-DF2, 226 differences between them of over 0.1 eV an atom (0.29 on average) were 15% off, and 100% had the right sign. So rev-vdW-DF2 met our pass mark (0.07 eV an atom and 15%, with differences under 50% off and 85% right in sign). Other solids weren't checked.", "formation_in_eV_an_atom": {"from": "solid Mo and solid Al", "static_energy": {"rev-vdW-DF2": -0.246, "r²SCAN+rVV10": -0.275, "optB88-vdW": -0.253, "RPBE": -0.248}, "agreement_on_that": "The methods agree on the sign, and range over 0.03 eV an atom, or 11% of their mean.", "enthalpy_at_298_K": {"rev-vdW-DF2": -0.243, "r²SCAN+rVV10": -0.272, "optB88-vdW": -0.25, "RPBE": -0.244}, "free_energy_at_200_°C": {"rev-vdW-DF2": -0.222, "r²SCAN+rVV10": -0.252, "optB88-vdW": -0.23, "RPBE": -0.224}, "free_energy_at_300_°C": {"rev-vdW-DF2": -0.218, "r²SCAN+rVV10": -0.247, "optB88-vdW": -0.225, "RPBE": -0.219}, "free_energy_at_400_°C": {"rev-vdW-DF2": -0.213, "r²SCAN+rVV10": -0.242, "optB88-vdW": -0.22, "RPBE": -0.215}}, "in_rev-vdW-DF2": {"space_group": "Fdd2 (43)", "volume_in_Å³_an_atom": 15.46, "shortest_distances_in_Å": {"Al–Al": 2.635, "Al–Mo": 2.628}, "structure": {"cell": {"a_Å": 4.937, "b_Å": 5.203, "c_Å": 36.995, "alpha": 88.186, "beta": 93.826, "gamma": 118.323}, "fractional_positions": "Al 0.5607 0.4573 0.2913; Al 0.0995 0.5498 0.3324; Al 0.9529 0.0442 0.5174; Al 0.7767 0.8355 0.8716; Al 0.1083 0.3523 0.0556; Al 0.8027 0.8523 0.4444; Al 0.2173 0.4502 0.6676; Al 0.5060 0.1477 0.5556; Al 0.0915 0.2454 0.5943; Al 0.7004 0.6477 0.9444; Al 0.0601 0.5794 0.5377; Al 0.3794 0.0875 0.7556; Al 0.6532 0.9934 0.3171; Al 0.8534 0.0427 0.7913; Al 0.3575 0.2899 0.4267; Al 0.9430 0.4206 0.4623; Al 0.8176 0.2101 0.9267; Al 0.6551 0.3355 0.6284; Al 0.8121 0.5427 0.7087; Al 0.0194 0.9573 0.2087; Al 0.5362 0.9125 0.2444; Al 0.3912 0.9558 0.4826; Al 0.2307 0.9206 0.0377; Al 0.6587 0.4558 0.0174; Al 0.0861 0.4934 0.1829; Al 0.3426 0.0066 0.6829; Al 0.8665 0.3668 0.8513; Al 0.2724 0.0794 0.9623; Al 0.6410 0.7101 0.5733; Al 0.5171 0.0498 0.1676; Al 0.6809 0.7899 0.0733; Al 0.1854 0.5442 0.9826; Al 0.2497 0.1332 0.3513; Al 0.3737 0.5875 0.7444; Al 0.6912 0.6645 0.3716; Al 0.6484 0.6332 0.1487; Al 0.2472 0.7454 0.9057; Al 0.5960 0.2546 0.0943; Al 0.2997 0.9502 0.8324; Al 0.2517 0.7546 0.4057; Al 0.0418 0.4125 0.2556; Al 0.4097 0.5066 0.8171; Al 0.7652 0.8668 0.6487; Al 0.0696 0.1645 0.1284; Mo 0.5578 0.4255 0.2180; Mo 0.1979 0.7886 0.6096; Mo 0.1593 0.7114 0.1096; Mo 0.8824 0.0745 0.7180; Mo 0.9143 0.5745 0.7820; Mo 0.4993 0.5000 0.5000; Mo 0.0898 0.9255 0.2820; Mo 0.3383 0.2886 0.8904; Mo 0.7997 0.2114 0.3904; Mo 0.7493 0.0000 0.0000"}, "phonons": {"atoms_in_the_supercell": 162, "highest_in_cm⁻¹_with_no_LO–TO_splitting": 421, "zero_point_energy_in_eV_an_atom": 0.045, "entropy_at_298_K_in_J/K_a_mole_of_formula_units": 648.4}}, "run_times": ["rev-vdW-DF2 relaxation of a crystal (54 atoms): 142 s on 16 vCPUs (AMD EPYC).", "a run of the DFT code that needed more memory, 2 runs: 84 to 269 s each on 16 vCPUs (AMD EPYC).", "rev-vdW-DF2 single point, with a search for lower electronic states (54 atoms): 186 s on 32 vCPUs (AMD EPYC).", "r²SCAN+rVV10 single point, with a search for lower electronic states (54 atoms): 630 s on 16 vCPUs (AMD EPYC).", "optB88-vdW single point, with a search for lower electronic states (54 atoms): 152 s on 32 vCPUs (AMD EPYC).", "RPBE single point, with a search for lower electronic states (54 atoms): 190 s on 16 vCPUs (AMD EPYC).", "rev-vdW-DF2 forces for phonopy's finite displacements, in the DFT code (162 atoms): 3,914 s on 16 vCPUs (AMD EPYC)."]}